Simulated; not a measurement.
{"formula": "Ca3SiO5", "space_group": "P6_3mc", "property": "lattice thermal conductivity", "of": {"temperature_K": 300}, "method": {"name": "the phonons' Boltzmann equation with three-phonon, four-phonon and isotope scattering, and wave-like tunnelling between branches, on forces from r²SCAN", "program": "The DFT code, phono3py 4.13 and FourPhonon 1.3, with our own scripts for the force constants", "known_error": "In our test of r²SCAN near 300 K on 44 crystals that are bonded in three dimensions, it lay typically 13% above single crystals' measured values and 50% above polycrystals', and one in ten was off by a factor of 2."}, "notes": ["The crystal is taken as perfectly ordered, and any mixing of its elements on one kind of site, as in a solid solution, would usually lower the conductivity, and greatly if their masses differ widely.", "The conductivity is a mean over directions, for the perfect lattice as it is at 0 K, whether or not that survives to this temperature.", "The force constants were fitted to the forces in 78 randomly displaced supercells, with Born charges found by perturbation theory with r²SCAN.", "The strongest bonds set the cubic forces' share, which says little of a loosely held atom.", "The carriers' medians are weighted by the heat that each mode carries, and that of the free path needn't be the product of the other two. These medians follow whichever modes still carry the heat, so more scattering can raise them.", "Branches are counted from the lowest at each wavevector.", "The phonons' mesh has 441 wavevectors, and a listed mode's share of the heat is that of all its equivalent wavevectors together. The modes nearest Γ also stand for the longer waves that the mesh misses, so their shares, and those of the lowest frequencies, depend on the mesh.", "Tunnelling between branches is in the conductivity, and is left out of the shares of the heat and of the medians.", "An element's sites are numbered in the order in which the structure lists them.", "Wavevectors q are in the reciprocal axes of the conventional cell.", "The remaining notes are on the crystal's structure and ground state.", "The gap in r²SCAN is typically 20 to 30% too narrow, by our tests."], "structure": {"cell": {"a": 7.193, "c": 5.464}, "sites": [["Ca", "6c", 0.1511, 0.8489, 0], ["Si", "2b", "1/3", "2/3", 0.464], ["O", "2a", 0, 0, 0.2573], ["O", "2b", "1/3", "2/3", 0.161], ["O", "6c", 0.2095, 0.7905, 0.5631]], "relaxed_in": "r²SCAN", "starting_structure": "a calculated one from the Materials Project"}, "values": {"conductivity_W_per_m_K": 3.5, "conductivity_by_axis_W_per_m_K": {"a": 3.5, "b": 3.5, "c": 3.6}, "isotopically_pure_conductivity_W_per_m_K": 3.5, "conductivity_in_100_nm_grains_W_per_m_K": 2.9, "conductivity_by_axis_within_one_100_nm_grain_W_per_m_K": {"a": 2.8, "b": 2.8, "c": 3.0}, "frequency_below_which_heat_is_carried_in_100_nm_grains_cm-1": {"50%": 93, "90%": 263}, "percent_of_heat_by_the_lowest_three_branches_in_100_nm_grains": 58, "lattice_thermal_diffusivity_mm2_per_s": 1.5, "isochoric_heat_capacity_MJ_per_m3_K": 2.28, "heat_carriers": {"median_free_path_nm": 17, "median_speed_km_per_s": 3.7, "median_lifetime_ps": 4.2, "percent_of_heat_capacity_that_carries_half_the_heat": 1.1}, "frequency_below_which_heat_is_carried_cm-1": {"50%": 81, "90%": 227}, "percent_of_heat_by_frequency_cm-1": {"0 to 50": 20, "50 to 100": 43, "100 to 150": 17, "150 to 200": 9, "200 to 250": 3, "250 to 300": 2, "300 to 350": 1, "350 to 400": 1, "400 to 450": 2, "over 450": 3}, "percent_of_heat_by_branch": {"1": 17, "2": 26, "3": 21, "4": 9, "5": 3, "6": 3, "7 to 54": 21}, "modes_that_carry_the_most_heat": [{"branch": 3, "at": "q = (1/7, 0, 0)", "equivalent_wavevectors": 6, "frequency_cm-1": 62, "speed_km_per_s": 7.9, "lifetime_ps": 10.0, "percent_of_heat": 8.5}, {"branch": 1, "at": "q = (1/7, 0, 1/9)", "equivalent_wavevectors": 12, "frequency_cm-1": 42, "speed_km_per_s": 4.1, "lifetime_ps": 16, "percent_of_heat": 6.3}, {"branch": 2, "at": "q = (1/7, 0, 0)", "equivalent_wavevectors": 6, "frequency_cm-1": 35, "speed_km_per_s": 4.4, "lifetime_ps": 18, "percent_of_heat": 4.8}, {"branch": 3, "at": "q = (1/7, 0, 1/9)", "equivalent_wavevectors": 12, "frequency_cm-1": 75, "speed_km_per_s": 7.1, "lifetime_ps": 4.2, "percent_of_heat": 4.8}, {"branch": 2, "at": "q = (1/7, 0, 1/9)", "equivalent_wavevectors": 12, "frequency_cm-1": 44, "speed_km_per_s": 4.1, "lifetime_ps": 7.6, "percent_of_heat": 2.9}, {"branch": 3, "at": "q = (0, 0, 1/9)", "equivalent_wavevectors": 2, "frequency_cm-1": 46, "speed_km_per_s": 6.5, "lifetime_ps": 12, "percent_of_heat": 2.3}, {"branch": 2, "at": "q = (1/7, 1/7, 0)", "equivalent_wavevectors": 6, "frequency_cm-1": 61, "speed_km_per_s": 4.5, "lifetime_ps": 9.2, "percent_of_heat": 1.9}, {"branch": 4, "at": "q = (1/7, 1/7, 0)", "equivalent_wavevectors": 6, "frequency_cm-1": 103, "speed_km_per_s": 7.0, "lifetime_ps": 3.8, "percent_of_heat": 1.8}], "heat_capacity_weighted_anharmonic_linewidth_percent_of_frequency": 2.5, "cubic_forces_at_classical_thermal_displacements_percent_of_harmonic": 15, "four_phonon_percent_of_heat_carrying_phonons_scattering": 10, "tunnelling_percent_of_conductivity": 12}, "ground_state": {"method": "r²SCAN", "program": "dft", "energy_above_hull_meV_per_atom": 28, "magnetic_order": "none"}, "notes_on_the_results": {"notes": ["The conductivity would be 12% higher without four-phonon scattering, and unchanged in the relaxation-time approximation.", "Our own correction for the longest sound waves, which phono3py's mesh samples poorly, gives 12% of the conductivity.", "The grains' walls are taken to scatter every phonon. The conductivity in grains includes 0.41 W/(m K) of tunnelling, which was calculated again with the walls' scattering added to the modes' widths. The values by axis within one grain include tunnelling.", "Tunnelling isn't calculated again for the mean values without four-phonon scattering and with one isotope of each element, but is held at 0.41 W/(m K).", "By the fitted force constants, the lowest optical mode at Γ is 55 cm⁻¹, moving the atoms mostly perpendicular to c, with 53% of its kinetic energy on Ca and 47% on O (47% on O3); and the lowest mode of the waves that double the cell, at M, is 81 cm⁻¹, moving the atoms mostly along c, with 70% of its kinetic energy on Ca and 23% on O (12% on O3). A mode can be low because its atoms are heavy, so these shares needn't show which atom is held most loosely.", "A separate calculation of its harmonic spectrum, by frozen waves, found no imaginary mode at its own wavevectors.", "The remaining notes are on the crystal's structure and ground state.", "Another structure of this formula, one from the Materials Project in space group P-1, lies 12 meV per atom below the crystal."]}, "run_times": {"this_property": ["Drawing of randomly displaced supercells: 2 s on 4 vCPUs (Intel Xeon).", "r²SCAN single point, 38 runs: from 8 s (54 atoms, 4 k-points) to 48 s (90 atoms, 2×2×2 k-mesh) on 4 vCPUs, summing to 12 min.", "r²SCAN single point, 44 runs: from 6 s (72 atoms, 4 k-points) to 21 s (90 atoms, 6 k-points) on 16 vCPUs (AMD EPYC), summing to 8.2 min.", "r²SCAN DFPT permittivity and Born charges with their ground state (18 atoms, 80 k-points, further k-points of its own for the field's response): 27 s on 16 vCPUs (Intel Xeon).", "phono3py and FourPhonon, phonon Boltzmann transport with three-phonon scattering and randomly sampled four-phonon processes, after a fit of force constants to given forces (18 atoms, 441 three-phonon q-points): 3.5 min on 16 vCPUs (AMD EPYC).", "Together these used 4.1 vCPU-hours."]}}